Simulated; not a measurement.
{"formula": "C5H7CdCl2NO2", "space_group": "P2_12_12_1", "property": "relaxed structure and formation energy", "method": {"name": "r²SCAN+rVV10", "program": "dft", "known_error": "On molecular and organic crystals with hydrogen in our tests, none with a Hubbard U, it put 14 formation energies 0.1 eV per atom below their measured enthalpies, and made volumes 5% too small, on average. Its competing phases and elements may have used any of our builds. Put on one zero, their energies agreed within 0.13 meV per atom in nine of ten, but about one magnetic run in fifty ended in another state."}, "notes": ["The hull is built from a list of measured and predicted phases of these elements, in the same method. Most of those were relaxed by a learned potential and then loosely by DFT, which in a few left the potential's cell as it was.", "The formation energy leaves out zero-point energy, which matters with so much hydrogen.", "An organic compound can lie far above the hull and still keep, since its bonds change only over high barriers.", "The groups are judged by their atoms' distances, and leave out bonds to metals.", "A label such as H1 counts that element's sites, in the structure's order.", "The formation energy is relative to N₂ molecules, H₂ molecules, hcp Cd, graphite, O₂ molecules and Cl₂ molecules.", "Our list of phases has no other structure of this formula, so none was compared.", "The gap in r²SCAN+rVV10 is typically 20 to 30% too narrow, by our tests."], "values": {"formation_energy_eV_per_atom": -0.458, "energy_above_hull_meV_per_atom": 251, "cohesive_energy_eV_per_atom": 4.31, "band_gap_eV": 3.72, "gap_is_direct": false, "least_direct_gap_eV": 3.73, "density_g_per_cm3": 2.26, "volume_Å3_per_atom": 12.11, "magnetic_order": "none", "covalent_groups_of_non_metals_per_formula_unit": {"C5H5NO": 1, "H2O": 1}, "dimensions_of_bonding": 1, "is_polar": false, "nearest_neighbours_Å": {"H–O": 0.98, "H–C": 1.08, "N–O": 1.33, "Cd–O": 2.32, "Cd–Cl": 2.59}, "neighbours": {"N": "1 O at 1.33 Å and 2 C at 1.35 Å", "H1, H3, H4, H6 and H7": "1 C at 1.08 Å", "H2 and H5": "1 O at 0.98 Å, facing 1 O at 1.76 to 1.79 Å (O–H···O 168 to 178°)", "Cd": "2 O at 2.32 and 2.39 Å and 4 Cl (2 at 2.59, 1 at 2.60 and 1 at 2.61 Å) [CdO₂Cl₄ octahedron, angles 87 to 94°]", "C1, C3 and C4": "1 H at 1.08 Å and 2 C at 1.38 to 1.39 Å (C–C–C 119 to 120°)", "C2 and C5": "1 H at 1.08 Å, 1 N at 1.35 Å and 1 C at 1.38 Å (N–C–C 120°)", "O1": "2 H at 0.98 Å (106° apart) and 1 Cd at 2.32 Å", "O2": "1 N at 1.33 Å and 1 Cd at 2.39 Å (N–O–Cd 116°)", "Cl1 and Cl2": "2 Cd at 2.59 to 2.61 Å (90° apart)"}, "shortest_distances_of_other_pairs_Å": {"Cd–Cd": 3.68}, "lowest_mixture_of_other_formulas": [{"formula": "NH4Cl", "space_group": "P-43m", "share_of_atoms": 0.333, "formation_energy_eV_per_atom": -0.706, "structure_is_from": "the Materials Project"}, {"formula": "C", "share_of_atoms": 0.278}, {"formula": "Cd(OH)Cl", "space_group": "P6_3mc", "share_of_atoms": 0.222, "formation_energy_eV_per_atom": -1.329, "structure_is_from": "the Materials Project"}, {"formula": "H2O", "space_group": "R-3", "share_of_atoms": 0.167, "formation_energy_eV_per_atom": -1.067, "structure_is_from": "the Materials Project"}], "energy_above_that_mixture_meV_per_atom": 251}, "measured": ["Measured at 268 K: a = 6.324 Å, b = 7.415 Å and c = 19.243 Å (Englert and Schiffers, Acta Crystallographica E, 2006; COD 2208051). The relaxed volume is 3.4% smaller. In the measured cell, the relaxed fractional coordinates put every atom but H within 0.15 Å of its measured place, and every H within 0.30 Å. A measured place of H is often rough, above all where it was found with X-rays, which hardly see H and put it too near the atom that it is bonded to.", "Measured: volume 12.53 Å³/atom (268 K, diffraction)."], "structure": {"cell": {"a": 6.221, "b": 7.365, "c": 19.024}, "sites": [["N", "4a", 0.131, 0.0876, 0.3653], ["H", "4a", 0.0012, 0.715, 0.4547], ["H", "4a", 0.0362, 0.5588, 0.2583], ["H", "4a", 0.0622, 0.8274, 0.3325], ["H", "4a", 0.0523, 0.9313, 0.5555], ["H", "4a", 0.1328, 0.3831, 0.2923], ["H", "4a", 0.1523, 0.2519, 0.5286], ["H", "4a", 0.2021, 0.3438, 0.4018], ["Cd", "4a", 0.006, 0.4241, 0.7501], ["C", "4a", 0.0462, 0.8552, 0.4462], ["C", "4a", 0.0769, 0.9137, 0.378], ["C", "4a", 0.0731, 0.9755, 0.5016], ["C", "4a", 0.1298, 0.1542, 0.4867], ["C", "4a", 0.158, 0.2083, 0.4181], ["O", "4a", 0.1493, 0.5157, 0.2904], ["O", "4a", 0.1618, 0.1416, 0.2992], ["Cl", "4a", 0.0685, 0.6771, 0.6561], ["Cl", "4a", 0.1598, 0.1721, 0.6692]], "relaxed_in": "r²SCAN+rVV10", "before_relaxation": {"source": "a measured one from the Crystallography Open Database", "space_group": "P2_12_12_1", "cell": {"a": 6.324, "b": 7.415, "c": 19.243}, "sites": [["N", "4a", 0.1346, 0.0722, 0.3661], ["H", "4a", 0.012, 0.7277, 0.457], ["H", "4a", 0.0465, 0.5289, 0.2639], ["H", "4a", 0.0467, 0.8281, 0.3434], ["H", "4a", 0.0588, 0.9317, 0.5465], ["H", "4a", 0.1512, 0.396, 0.2811], ["H", "4a", 0.1623, 0.2229, 0.5211], ["H", "4a", 0.2196, 0.3094, 0.4062], ["Cd", "4a", 0.0033, 0.4347, 0.7489], ["C", "4a", 0.0488, 0.8468, 0.4478], ["C", "4a", 0.0737, 0.9069, 0.3799], ["C", "4a", 0.079, 0.9668, 0.5006], ["C", "4a", 0.141, 0.14, 0.4853], ["C", "4a", 0.1732, 0.1936, 0.4168], ["O", "4a", 0.1539, 0.5081, 0.2888], ["O", "4a", 0.1656, 0.1281, 0.3002], ["Cl", "4a", 0.0676, 0.6895, 0.6589], ["Cl", "4a", 0.1548, 0.1817, 0.6705]]}}, "notes_on_the_results": {"notes": ["DFT reaches this structure both by itself and after a learned potential has taken the relaxation's first steps. No distortion of lower symmetry was looked for, except any that an order of spins or orbitals brings, so the crystal may be unstable against one.", "Through its 2 O and 4 Cl, Cd shares edges with 2 Cd. That count leaves out N and C.", "The strongest bonds, judged by their lengths, form chains, and the shortest contact between those is H–O at 1.76 Å. Between atoms other than H it is O–O at 2.74 Å.", "The relaxed crystal is itself among the listed phases, and the Materials Project or the COD lists a sample in its space group.", "No moments survive from a start with parallel spins.", "The band gap is indirect, from the zone-boundary point k = (0.5, 0, 0) to a point near k = (0.27, 0, 0). At their nearest, the two edges' k-points lie 0.24 Å⁻¹ apart. The least direct gap lies at a point near k = (0.33, 0, 0). Here k is in the reciprocal axes of the conventional cell."]}, "run_times": {"relaxation_and_ground_state": ["The learned potential PET-MAD, first guess at the structure, which DFT may not use (72 atoms): 33 s on 4 vCPUs (AMD EPYC).", "r²SCAN+rVV10 single point, 2 runs (72 atoms, 12 k-points, spin-polarised): 26 to 28 s each on 16 vCPUs (AMD EPYC).", "r²SCAN+rVV10 relaxation, 4 runs (72 atoms): from 14 s (8 k-points, 3 steps) to 47 s (12 k-points, 9 steps) on 16 vCPUs (AMD EPYC), summing to 2.1 min.", "r²SCAN+rVV10 single point with band energies, 2 runs (72 atoms, 12 k-points): 19 s (bands at 13 k-points) and 33 s (bands at 33 k-points) on 16 vCPUs (AMD EPYC).", "Together these used 64 vCPU-minutes."]}}